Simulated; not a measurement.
{"formula": "Rb2BaAcF8", "space_group": "I-4m2", "property": "Bader charges", "method": {"name": "r²SCAN, with Bader's analysis of the density", "program": "our DFT code", "known_error": "In our tests on over 100 crystals, our DFT code's and VASP's mean charges of an element differed by 0.01 e in the median, and by about 0.3 e at most, in perchlorates, where our DFT code's match a calculation with all the electrons."}, "notes": ["A Bader charge is not an oxidation state: in a salt it's usually smaller, and in an alloy it also counts how the atoms share the space.", "Our own script averages the atoms' charges, and gives any maximum of the density on a bond between two like atoms of a non-metal or metalloid to those atoms.", "Electrons between the atoms, as in an electride, count as an atom's unless the density has a maximum there.", "The values leave out spin–orbit coupling.", "The remaining notes are on the crystal's structure and ground state.", "r²SCAN can give a metal moments that are too large, or that the real one lacks, and can choose the wrong order."], "caution": "The crystal's structure or ground state is in some doubt; see the notes after the results.", "values": {"mean_charges_e": {"Rb": 0.91, "Ba": 1.74, "Ac": 2.48, "F": -0.76}, "mean_basin_volumes_Å3": {"Rb": 25.2, "Ba": 24.4, "Ac": 21.6, "F": 17.0}}, "structure": {"cell": {"a": 6.304, "c": 12.417}, "sites": [["Rb", "2a", 0, 0, 0], ["Rb", "2c", 0, 0.5, 0.25], ["Ba", "2b", 0, 0, 0.5], ["Ac", "2d", 0, 0.5, 0.75], ["F", "16j", 0.2147, 0.2606, 0.6301]], "relaxed_in": "r²SCAN", "starting_structure": "a calculated one from the Alexandria database"}, "ground_state": {"method": "r²SCAN", "program": "our DFT code", "energy_above_hull_meV_per_atom": 81, "magnetic_order": "ferromagnetic", "kind_of_order_is_decided_in_this_method": false}, "notes_on_the_results": {"notes": ["The basins leave out 6% of the cell, where the density is under 0.001 electrons per bohr³.", "The remaining notes are on the crystal's structure and ground state.", "The magnetic order is undecided, since a rougher run with opposed spins, which are slight within the atomic spheres, ended near or below parallel spins and wasn't followed up.", "The ground state's Fermi level lies less than 0.1 eV below a gap of about 7.3 eV, with 1 hole between them for every 12 atoms. The crystal's carriers and moments are those of holes in its anions' p bands. A functional without exact exchange spreads such holes too far, and so can a hybrid on the same symmetric structure. A real crystal would probably trap them, on single anions or in bonds between two, and not be a magnetic metal.", "Spin–orbit coupling takes the ground state's density of states at the Fermi level from 1.17 to 0.94 per eV per atom. So large a change may come from a sharp peak, and is then unreliable."]}, "run_times": {"this_property": ["Our DFT code, r²SCAN single point with Bader charges (12 atoms, 392 k-points, spin-polarised): 39 s on 16 vCPUs (Intel Xeon)."]}}